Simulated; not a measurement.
{"material": "CoSb on Si(110)", "family": "metallic compounds on silicon and germanium", "design": {"semiconductor": "Si", "face": "(110)", "contact": "CoSb"}, "name": "CoSb on Si(110)", "semiconductor": "Si", "semiconductor_face": "(110)", "contact": "CoSb", "contact_structure": "relaxed from COD 1541039", "contact_space_group": "P6_3/mmc", "spin": "parallel moments", "terminating_element": null, "segregated_element": null, "method": "Periodic cells of alternating semiconductor and contact, each with two interfaces and its own orientation of the contact, which takes the strain. The learned potential PET-MAD chose each cell's endings and arrangement. Our DFT code then relaxed all but the semiconductor's middle in r²SCAN (PAW, 480 eV). A barrier joins r²SCAN's Fermi level to the bulk's HSE06 band edges through the electrostatic potential in that middle, with spin–orbit coupling in the valence edge. It and the interface energy are means of the cell's two interfaces. The interface energy is against the bulk semiconductor and the strained contact, whose strain energy is the learned potential's, at the chemical potentials given, which are in the middle of any range that is left free, and against the pure element for any added atoms. That with no reservoir has each cell at the potentials that favour it least, of those that the two crystals allow. A relaxation has settled once its forces are under 0.12 eV/Å and the next step promises under 0.03 eV, or once they are under 0.35 eV/Å and two steps have gained under 0.03 eV.", "check_against_measurements": {"summary": "This method failed its comparison with measurements on such contacts. Against published barriers of 12 compound contacts on Si and Ge, half of them sputtered nitrides and most with one reading, it was 0.30 eV off (root mean square). The difference between two contacts was 0.36 eV off, which is worse than the 0.26 eV of predicting none, and had the right sign in only 7 of 18 pairs that differ by 0.2 eV or more. Three of the nitrides, including the worst miss, had an amorphous layer at the interface, which the calculation lacks, but it fails without them too. SiGe and interface energies are unchecked. So these values are this method's, and aren't known to be a real contact's.", "properties": {}}, "notes": ["every interface is clean and at 0 K; the search lets the outer 3 to 4 Å of each crystal mix, which for a reactive metal can take up most or all of the contact, as that may be only 11 Å thick", "the search is short and can miss the lowest arrangement, and the barriers have no image lowering or band bending", "the k-mesh is shifted to leave out the zone's centre, so states at a band's very edge aren't sampled; a negative barrier means that the Fermi level lies in the band, and its size is rough", "VASP supplied the band edges' small steps from the k-mesh to the true extrema, and the spin–orbit shift", "the learned potential has no spin; in r²SCAN the moments were set parallel and no other order was tried, though the real crystal may be antiferromagnetic or nonmagnetic"], "caution": "Some of these results are doubtful; see the notes after them.", "electron_barrier_eV": 0.55, "hole_barrier_eV": 0.57, "hse06_band_gap_eV": 1.12, "interface_energy_J_per_m2": 0.7, "interface_energy_with_no_reservoir_J_per_m2": 0.75, "values_are": "means over the cells", "cells_without_a_result": 0, "barrier_standard_error_eV": 0.14, "barrier_standard_error_is": "from the 0.14 eV by which such a contact's cells usually scatter", "chemical_potentials_against_the_elements_eV": {"Si": 0.0, "Co": -0.04, "Sb": -0.04}, "cells": [{"contact_face": "(10-10)", "contact_strains_percent": [5.0, 0.1], "area_angstrom2": 83.7, "formula": "Co43Sb32Si113", "electron_barrier_eV": 0.55, "hole_barrier_eV": 0.57, "interface_energy_J_per_m2": 0.7, "k_mesh": [4, 2, 1], "largest_force_eV_per_angstrom": 0.101, "relaxation_settled": true, "thickest_mixed_layer_angstrom": 2.8, "contact_atoms": 75, "contact_atoms_over_3.6_angstrom_from_the_semiconductors": 40, "structure_from_the_learned_potential": {"lattice_angstrom": [[3.846, 5.44, 0.0], [-11.539, 5.44, 0.0], [2.164, -1.962, 40.41]], "species": ["Co", "Co", "Co", "Co", "Co", "Co", "Co", "Co", "Sb", "Sb", "Sb", "Sb", "Sb", "Sb", "Sb", "Sb", "Co", "Co", "Si", "Co", "Si", "Si", "Si", "Si", "Co", "Co", "Si", "Co", "Si", "Co", "Co", "Si", "Co", "Si", "Si", "Si", "Si", "Si", "Si", "Si", "Si", "Si", "Si", "Si", "Si", "Si", "Si", "Si", "Si", "Si", "Si", "Si", "Si", "Si", "Si", "Si", "Si", "Si", "Si", "Si", "Si", "Si", "Si", "Si", "Si", "Si", "Si", "Si", "Si", "Si", "Si", "Si", "Si", "Si", "Si", "Si", "Si", "Si", "Si", "Si", "Si", "Si", "Si", "Si", "Si", "Si", "Si", "Si", "Si", "Si", "Si", "Si", "Si", "Si", "Si", "Si", "Si", "Si", "Si", "Si", "Si", "Si", "Si", "Si", "Si", "Si", "Si", "Si", "Si", "Si", "Si", "Si", "Si", "Si", "Si", "Si", "Si", "Si", "Si", "Si", "Si", "Si", "Si", "Si", "Si", "Si", "Si", "Si", "Si", "Co", "Si", "Si", "Co", "Si", "Co", "Co", "Si", "Si", "Co", "Co", "Si", "Co", "Si", "Co", "Si", "Co", "Si", "Co", "Sb", "Sb", "Sb", "Sb", "Sb", "Sb", "Sb", "Sb", "Co", "Co", "Co", "Co", "Co", "Co", "Co", "Co", "Sb", "Sb", "Sb", "Sb", "Sb", "Sb", "Sb", "Sb", "Co", "Co", "Co", "Co", "Co", "Co", "Co", "Co", "Sb", "Sb", "Sb", "Sb", "Sb", "Sb", "Sb", "Sb"], "cartesian_positions_angstrom": [[-2.747, 5.978, -16.212], [-0.311, 6.712, -16.193], [-7.57, 4.65, -16.078], [-8.523, 8.691, -15.996], [0.605, 2.557, -15.98], [-5.195, 5.317, -16.009], [-1.739, 1.848, -15.974], [-6.111, 9.359, -15.936], [1.33, 4.977, -15.109], [-9.221, 6.351, -15.033], [-4.442, 7.637, -15.076], [-3.408, 3.66, -15.07], [-1.508, 6.508, -14.102], [-7.427, 9.144, -13.824], [-6.489, 4.704, -13.779], [-0.532, 2.15, -13.634], [-2.011, 4.187, -12.893], [-3.218, 7.681, -12.865], [0.201, 4.755, -12.732], [-4.572, 3.488, -12.746], [-8.737, 6.443, -12.388], [-3.687, 5.584, -12.205], [-2.889, 2.263, -11.886], [-5.238, 7.738, -11.844], [-7.94, 4.307, -11.74], [-1.055, 6.464, -11.649], [-6.236, 10.108, -11.527], [-7.634, 8.273, -11.402], [1.686, 3.377, -11.356], [0.616, 1.317, -11.164], [1.465, 5.647, -11.046], [-6.028, 3.152, -11.024], [-5.588, 5.437, -11.029], [-1.96, 4.248, -10.652], [3.406, 4.881, -10.081], [-1.32, 1.926, -9.952], [-6.449, 7.131, -9.79], [-9.14, 7.053, -9.737], [-7.667, 5.091, -9.713], [-3.837, 5.294, -9.616], [-0.161, 5.394, -9.606], [-2.064, 6.866, -9.419], [-7.719, 9.637, -7.776], [-1.841, 2.691, -7.73], [-5.86, 8.18, -7.748], [-9.555, 8.207, -7.697], [-7.713, 4.009, -7.659], [-3.813, 4.019, -7.652], [0.034, 4.094, -7.647], [-5.756, 2.733, -7.533], [-5.798, 6.8, -5.813], [-1.916, 6.756, -5.705], [-9.605, 6.824, -5.788], [-1.903, 1.37, -5.783], [-7.717, 5.432, -5.78], [-3.855, 5.434, -5.769], [-11.527, 5.472, -5.794], [0.031, 5.448, -5.745], [-7.693, 4.08, -3.846], [-3.846, 4.08, -3.846], [-7.693, 9.519, -3.846], [0.0, 4.08, -3.846], [-5.77, 8.159, -3.846], [-5.77, 2.72, -3.846], [-9.616, 8.159, -3.846], [-1.923, 2.72, -3.846], [-5.77, 6.8, -1.923], [-1.923, 6.8, -1.923], [-9.616, 6.8, -1.923], [-1.923, 1.36, -1.923], [-7.693, 5.44, -1.923], [-3.846, 5.44, -1.923], [-11.539, 5.44, -1.923], [0.0, 5.44, -1.923], [-7.693, 4.08, 0.0], [-3.846, 4.08, 0.0], [-7.693, 9.519, 0.0], [0.0, 4.08, 0.0], [-5.77, 8.159, 0.0], [-5.77, 2.72, 0.0], [-9.616, 8.159, 0.0], [-1.923, 2.72, 0.0], [-5.77, 6.8, 1.923], [-1.923, 6.8, 1.923], [-9.616, 6.8, 1.923], [-1.923, 1.36, 1.923], [-7.693, 5.44, 1.923], [-3.846, 5.44, 1.923], [-11.539, 5.44, 1.923], [0.0, 5.44, 1.923], [-7.693, 4.08, 3.846], [-3.846, 4.08, 3.846], [-7.693, 9.519, 3.846], [0.0, 4.08, 3.846], [-5.77, 8.159, 3.846], [-5.77, 2.72, 3.846], [-9.616, 8.159, 3.846], [-1.923, 2.72, 3.846], [-5.781, 6.796, 5.76], [-1.927, 6.795, 5.743], [-9.641, 6.821, 5.828], [-1.894, 1.346, 5.778], [-7.726, 5.462, 5.768], [-3.846, 5.452, 5.71], [-11.537, 5.404, 5.815], [0.013, 5.436, 5.792], [-3.817, 4.004, 7.528], [-5.828, 2.795, 7.593], [-5.784, 8.142, 7.688], [0.034, 4.094, 7.745], [-7.701, 9.486, 7.778], [-7.762, 4.136, 7.708], [-1.862, 2.696, 7.714], [-9.626, 8.121, 7.844], [-3.852, 5.372, 9.374], [-2.006, 6.836, 9.432], [-5.785, 6.68, 9.52], [-0.002, 5.619, 9.554], [-1.831, 1.4, 9.708], [-7.76, 5.432, 9.705], [-7.673, 10.754, 9.77], [-9.73, 6.902, 9.949], [-3.611, 3.685, 10.973], [-1.794, 7.961, 11.488], [-5.212, 7.563, 11.594], [-7.617, 4.045, 11.644], [-0.554, 4.96, 11.693], [-1.04, 2.461, 11.726], [-7.947, 9.421, 11.796], [1.273, 3.044, 11.824], [-3.598, 5.918, 12.37], [-8.711, 7.106, 12.342], [-2.366, 4.067, 12.664], [1.862, 5.032, 13.088], [-1.592, 6.471, 13.211], [-6.693, 7.823, 13.245], [-6.391, 10.192, 13.388], [-4.028, 2.862, 13.469], [-8.033, 5.387, 13.47], [-6.268, 3.538, 13.501], [-5.761, 5.77, 13.632], [-0.142, 4.126, 13.703], [0.61, 2.018, 13.774], [-1.701, 1.794, 13.794], [-4.709, 8.74, 14.202], [-3.868, 4.973, 14.452], [0.245, 6.157, 14.497], [-9.967, 6.054, 15.217], [-2.786, 7.273, 15.418], [3.028, 5.254, 15.472], [-1.872, 3.672, 15.513], [-7.578, 6.896, 15.492], [-4.778, 4.966, 16.77], [-5.487, 9.161, 16.787], [1.131, 2.434, 16.882], [0.105, 6.381, 17.017], [-6.36, 6.812, 17.673], [-11.093, 5.436, 17.686], [-5.478, 2.63, 17.716], [1.882, 4.727, 17.753], [-8.724, 6.088, 17.72], [-0.618, 3.998, 17.778], [-3.932, 7.31, 17.769], [-3.004, 3.296, 17.801], [-1.259, 1.634, 18.822], [-2.33, 5.641, 18.839], [-7.085, 4.368, 18.8], [-7.983, 8.489, 18.811], [0.64, 4.361, 20.024], [-4.253, 2.978, 20.006], [-5.171, 7.067, 19.996], [-9.92, 5.738, 19.979], [-3.507, 5.367, 21.08], [-8.278, 4.014, 21.053], [-9.209, 8.092, 21.048], [-2.515, 1.307, 21.03], [-1.092, 6.048, 21.046], [-5.894, 4.695, 21.068], [-6.813, 8.791, 21.062], [-0.082, 1.974, 21.057], [-1.842, 3.651, 22.07], [-2.786, 7.739, 22.121], [-7.555, 6.398, 22.134], [3.087, 5.07, 22.07], [0.118, 6.426, 23.261], [-4.706, 5.045, 23.322], [-5.596, 9.11, 23.314], [1.14, 2.298, 23.288]]}, "structure_relaxed_in_r2scan": {"lattice_angstrom": [[3.846, 5.44, 0.0], [-11.539, 5.44, 0.0], [2.106, -1.976, 40.975]], "species": ["Co", "Co", "Co", "Co", "Co", "Co", "Co", "Co", "Sb", "Sb", "Sb", "Sb", "Sb", "Sb", "Sb", "Sb", "Co", "Co", "Si", "Co", "Si", "Si", "Si", "Si", "Co", "Co", "Si", "Co", "Si", "Co", "Co", "Si", "Co", "Si", "Si", "Si", "Si", "Si", "Si", "Si", "Si", "Si", "Si", "Si", "Si", "Si", "Si", "Si", "Si", "Si", "Si", "Si", "Si", "Si", "Si", "Si", "Si", "Si", "Si", "Si", "Si", "Si", "Si", "Si", "Si", "Si", "Si", "Si", "Si", "Si", "Si", "Si", "Si", "Si", "Si", "Si", "Si", "Si", "Si", "Si", "Si", "Si", "Si", "Si", "Si", "Si", "Si", "Si", "Si", "Si", "Si", "Si", "Si", "Si", "Si", "Si", "Si", "Si", "Si", "Si", "Si", "Si", "Si", "Si", "Si", "Si", "Si", "Si", "Si", "Si", "Si", "Si", "Si", "Si", "Si", "Si", "Si", "Si", "Si", "Si", "Si", "Si", "Si", "Si", "Si", "Si", "Si", "Si", "Si", "Co", "Si", "Si", "Co", "Si", "Co", "Co", "Si", "Si", "Co", "Co", "Si", "Co", "Si", "Co", "Si", "Co", "Si", "Co", "Sb", "Sb", "Sb", "Sb", "Sb", "Sb", "Sb", "Sb", "Co", "Co", "Co", "Co", "Co", "Co", "Co", "Co", "Sb", "Sb", "Sb", "Sb", "Sb", "Sb", "Sb", "Sb", "Co", "Co", "Co", "Co", "Co", "Co", "Co", "Co", "Sb", "Sb", "Sb", "Sb", "Sb", "Sb", "Sb", "Sb"], "cartesian_positions_angstrom": [[-2.787, 6.0, -16.372], [-0.318, 6.714, -16.297], [-7.57, 4.671, -16.188], [-8.531, 8.7, -16.122], [0.576, 2.554, -16.075], [-5.166, 5.323, -16.195], [-1.774, 1.897, -16.115], [-6.064, 9.416, -16.119], [1.34, 4.995, -15.14], [-9.213, 6.393, -15.052], [-4.488, 7.633, -15.111], [-3.396, 3.692, -15.069], [-1.547, 6.535, -14.131], [-7.364, 9.047, -13.857], [-6.548, 4.659, -13.813], [-0.527, 2.135, -13.462], [-2.035, 4.193, -12.913], [-3.292, 7.681, -12.898], [0.204, 4.76, -12.786], [-4.635, 3.465, -12.775], [-8.766, 6.435, -12.364], [-3.709, 5.563, -12.213], [-2.891, 2.27, -11.902], [-5.27, 7.745, -11.848], [-7.98, 4.312, -11.748], [-1.034, 6.455, -11.658], [-6.296, 10.116, -11.571], [-7.702, 8.261, -11.397], [1.606, 3.355, -11.347], [0.536, 1.304, -11.122], [1.518, 5.643, -11.074], [-6.078, 3.114, -11.049], [-5.611, 5.409, -11.011], [-1.993, 4.214, -10.669], [3.404, 4.842, -10.06], [-1.364, 1.903, -9.934], [-6.478, 7.118, -9.803], [-9.156, 7.05, -9.746], [-7.667, 5.066, -9.73], [-3.833, 5.288, -9.618], [-0.15, 5.358, -9.665], [-2.068, 6.857, -9.419], [-7.74, 9.616, -7.755], [-1.852, 2.701, -7.72], [-5.881, 8.154, -7.741], [-9.568, 8.17, -7.686], [-7.732, 3.99, -7.666], [-3.824, 4.029, -7.646], [0.035, 4.102, -7.665], [-5.76, 2.724, -7.532], [-5.812, 6.788, -5.8], [-1.919, 6.757, -5.698], [-9.617, 6.809, -5.771], [-1.905, 1.369, -5.778], [-7.729, 5.415, -5.787], [-3.859, 5.433, -5.766], [-11.54, 5.464, -5.786], [0.027, 5.444, -5.749], [-7.693, 4.08, -3.846], [-3.846, 4.08, -3.846], [-7.693, 9.519, -3.846], [0.0, 4.08, -3.846], [-5.77, 8.159, -3.846], [-5.77, 2.72, -3.846], [-9.616, 8.159, -3.846], [-1.923, 2.72, -3.846], [-5.77, 6.8, -1.923], [-1.923, 6.8, -1.923], [-9.616, 6.8, -1.923], [-1.923, 1.36, -1.923], [-7.693, 5.44, -1.923], [-3.846, 5.44, -1.923], [-11.539, 5.44, -1.923], [0.0, 5.44, -1.923], [-7.693, 4.08, 0.0], [-3.846, 4.08, 0.0], [-7.693, 9.519, 0.0], [0.0, 4.08, 0.0], [-5.77, 8.159, 0.0], [-5.77, 2.72, 0.0], [-9.616, 8.159, 0.0], [-1.923, 2.72, 0.0], [-5.77, 6.8, 1.923], [-1.923, 6.8, 1.923], [-9.616, 6.8, 1.923], [-1.923, 1.36, 1.923], [-7.693, 5.44, 1.923], [-3.846, 5.44, 1.923], [-11.539, 5.44, 1.923], [0.0, 5.44, 1.923], [-7.693, 4.08, 3.846], [-3.846, 4.08, 3.846], [-7.693, 9.519, 3.846], [0.0, 4.08, 3.846], [-5.77, 8.159, 3.846], [-5.77, 2.72, 3.846], [-9.616, 8.159, 3.846], [-1.923, 2.72, 3.846], [-5.757, 6.803, 5.76], [-1.915, 6.802, 5.746], [-9.637, 6.819, 5.822], [-1.886, 1.347, 5.776], [-7.708, 5.474, 5.756], [-3.827, 5.452, 5.703], [-11.535, 5.399, 5.818], [0.02, 5.438, 5.79], [-3.784, 4.012, 7.522], [-5.795, 2.803, 7.591], [-5.754, 8.158, 7.679], [0.038, 4.101, 7.742], [-7.685, 9.49, 7.79], [-7.725, 4.152, 7.695], [-1.844, 2.685, 7.71], [-9.619, 8.124, 7.832], [-3.831, 5.395, 9.354], [-1.988, 6.867, 9.444], [-5.761, 6.712, 9.521], [0.005, 5.611, 9.569], [-1.837, 1.422, 9.723], [-7.738, 5.462, 9.684], [-7.671, 10.775, 9.786], [-9.709, 6.911, 9.933], [-3.633, 3.722, 10.976], [-1.801, 7.984, 11.509], [-5.199, 7.618, 11.594], [-7.641, 4.113, 11.652], [-0.574, 4.971, 11.725], [-1.078, 2.506, 11.761], [-7.944, 9.474, 11.847], [1.243, 3.104, 11.768], [-3.606, 5.981, 12.412], [-8.721, 7.168, 12.354], [-2.397, 4.119, 12.681], [1.842, 5.059, 13.159], [-1.594, 6.525, 13.23], [-6.677, 7.855, 13.239], [-6.378, 10.267, 13.392], [-4.034, 2.9, 13.501], [-8.028, 5.439, 13.471], [-6.311, 3.539, 13.493], [-5.783, 5.795, 13.721], [-0.176, 4.145, 13.727], [0.594, 2.071, 13.765], [-1.76, 1.859, 13.815], [-4.729, 8.792, 14.216], [-3.845, 5.042, 14.484], [0.232, 6.165, 14.55], [-10.023, 6.118, 15.235], [-2.814, 7.271, 15.429], [3.011, 5.264, 15.496], [-1.895, 3.703, 15.546], [-7.675, 7.045, 15.482], [-4.848, 5.017, 16.776], [-5.537, 9.175, 16.813], [1.081, 2.512, 16.929], [0.053, 6.268, 17.081], [-6.422, 6.787, 17.801], [-11.085, 5.464, 17.843], [-5.525, 2.617, 17.818], [1.917, 4.76, 17.843], [-8.784, 6.108, 17.854], [-0.762, 3.966, 17.893], [-4.011, 7.369, 17.886], [-3.166, 3.268, 17.904], [-1.335, 1.644, 18.996], [-2.433, 5.623, 18.996], [-7.162, 4.348, 18.976], [-8.056, 8.492, 19.002], [0.576, 4.36, 20.132], [-4.318, 2.983, 20.234], [-5.248, 7.069, 20.216], [-9.97, 5.73, 20.209], [-3.568, 5.373, 21.333], [-8.349, 4.013, 21.348], [-9.298, 8.09, 21.326], [-2.588, 1.303, 21.283], [-1.156, 6.046, 21.298], [-5.969, 4.688, 21.331], [-6.882, 8.787, 21.358], [-0.128, 1.965, 21.325], [-1.887, 3.649, 22.358], [-2.838, 7.74, 22.462], [-7.611, 6.403, 22.509], [2.956, 5.05, 22.414], [0.062, 6.434, 23.62], [-4.769, 5.059, 23.656], [-5.682, 9.083, 23.718], [1.08, 2.286, 23.668]]}}], "notes_on_the_results": {"notes": ["in its cell the two crystals have mixed, so the interface isn't abrupt: the barrier there is that of the mixed layer found, and not of the contact's own crystal and face, and the interface energy includes the heat of that reaction, as far as this thin cell and short search let it go", "the learned potential has this contact's own cell up to 5% from r²SCAN's, so its choice of cells, and the strain energy that the interface energy rests on, are less sure"]}, "run_times": ["structure search with the learned potential PET-MAD, 2 runs (188 to 218 atoms): 870 to 1,063 s each on 16 vCPUs (AMD EPYC).", "r²SCAN relaxation in our DFT code (188 atoms): 2,695 s on 16 vCPUs (Intel Xeon).", "r²SCAN single point in our DFT code (188 atoms): 7,858 s on 16 vCPUs (Intel Xeon)."]}